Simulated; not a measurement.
{"formula": "In0.756Al0.244Sb", "space_group": "F-43m", "property": "random alloy", "of": {"alloy": "In1-xAlxSb", "x": 0.244}, "method": {"name": "r²SCAN+rVV10 on a special quasirandom cell of 90 atoms, at 0 K and without the entropy of mixing; the gap is HSE06's without spin–orbit coupling, self-consistent on one k-point, plus what a dense mesh adds in the end members, and with degenerate band edges averaged", "program": "The DFT code, and icet 4.0 for the arrangement", "known_error": "In our tests on 14 alloys of tetrahedral semiconductors, the gap (with spin–orbit coupling, where that was calculated) was on average 0.2 eV narrower than the measured one (mostly at low temperature); outside the nitrides the bowing was on average 0.1 eV off, and usually too small; and six alloys' interaction parameters lay on average 0.03 eV from those fitted to phase diagrams, usually above."}, "notes": ["The distances are means over each shared site's 4 nearest atoms.", "The formation energy is relative to fcc Al, fcc In and rhombohedral Sb.", "Our list of phases has no other structure of this formula, so none was compared."], "values": {"band_gap_eV": 0.81, "band_gap_with_spin_orbit_eV": 0.6, "gap_type": "direct", "valence_top_at": "Γ", "conduction_bottom_at": "Γ", "bowing_at_this_x_eV": 0.17, "bowing_with_spin_orbit_eV": 0.1, "end_members_gaps_in_this_structure_eV": {"InSb": 0.37, "AlSb": 1.76}, "mixing_energy_meV_per_atom": 4.5, "interaction_parameter_eV_per_shared_site": 0.049, "formation_energy_eV_per_atom": -0.205, "density_g_per_cm3": 5.38, "volume_Å3_per_atom": 33.2, "volume_above_vegards_law_percent": -0.2, "mean_nearest_neighbour_distances_Å": {"In–Sb": 2.82, "Al–Sb": 2.69}}, "structure": {"cell": {"a": 6.428}, "sites": [[{"In": 0.756, "Al": 0.244}, "4a", 0, 0, 0], ["Sb", "4c", 0.25, 0.25, 0.25]], "relaxed_in": "r²SCAN+rVV10", "starting_structure": "one between the relaxed InSb and AlSb, both begun in the structure of InSb, which is a measured one from the Crystallography Open Database"}, "ground_state": {"method": "r²SCAN+rVV10", "program": "dft", "energy_above_hull_meV_per_atom": 5}, "notes_on_the_results": {"notes": ["The gap with spin–orbit coupling is HSE06's, less the 0.21 eV that the coupling takes from r²SCAN+rVV10's gap in this cell.", "The bowing is of the gap at Γ, which is 0.37 eV in InSb and 2.32 in AlSb.", "The structure is the supercell's average, in InSb's symmetry, and the atoms lie up to 0.20 Å from its sites. A learned potential took the relaxation's first steps, and DFT finished it."]}, "run_times": {"this_property": ["r²SCAN+rVV10 single point, 9 runs (2 atoms): from 2 s (6×6×6 k-mesh, light settings) to 24 s (360 k-points) on 4 vCPUs, summing to 64 s.", "r²SCAN+rVV10 relaxation, 2 runs (2 atoms, 4 steps): 4 s (6×6×6 k-mesh) and 19 s (11×11×11 k-mesh) on 4 vCPUs.", "r²SCAN+rVV10 relaxation (90 atoms, 2×2×2 k-mesh, 4 steps): 26 min on 16 vCPUs (Intel Xeon).", "r²SCAN+rVV10 single point with band energies, 7 runs (2 atoms): from 3 s (7×7×7 k-mesh, bands at 2 k-points) to 5 s (45 k-points, bands at 5 k-points) on 4 vCPUs, summing to 28 s.", "r²SCAN+rVV10 single point with band energies (90 atoms, 1 k-point, bands at 5 k-points): 8.2 min on 16 vCPUs (AMD EPYC).", "r²SCAN+rVV10+SOC single point with band energies, 3 runs (2 atoms): from 20 s (6×6×6 k-mesh, bands at 7 k-points) to 31 s (45 k-points, bands at 5 k-points) on 4 vCPUs (Intel Xeon), summing to 72 s.", "r²SCAN+rVV10+SOC single point with band energies (90 atoms, 1 k-point, bands at 1 k-point): 27 min on 32 vCPUs (Intel Xeon).", "The learned potential PET-MAD, first guess at the structure, which DFT may not use (2 atoms): 14 s on 4 vCPUs (Intel Xeon).", "The learned potential PET-MAD, relaxations of the shaken end members, with the choice of their supercell (90 atoms): 38 s on 4 vCPUs (Intel Xeon).", "HSE06 single point with band energies, 4 runs (2 atoms, bands at 5 k-points): from 14 s (6×6×6 k-mesh) to 27 s (45 k-points) on 16 vCPUs, summing to 85 s.", "icet and the learned potential PET-MAD, search for a special quasirandom structure, and its relaxation to start DFT from (90 atoms): 39 s on 4 vCPUs (Intel Xeon).", "HSE06 single point with unfolded bands (90 atoms, 1 k-point, bands at 2 k-points): 43 min on 32 vCPUs (Intel Xeon).", "Together these used 47 vCPU-hours.", "Of these, the runs added for a random alloy's supercell used 47 vCPU-hours.", "Its runs, timed or not, include those on its pure end members."]}}